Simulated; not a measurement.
{"formula": "GaAs", "space_group": "F-43m", "property": "self-trapping of a carrier as a small polaron", "of": {"carrier": "hole"}, "method": {"name": "r²SCAN supercell at one k-point, searched from several distortions in PBEsol, with the carrier's self-interaction avoided by taking its energy from an orbital of the distorted, neutral cell and its forces from a run with a twentieth of it", "program": "VASP 6.6.1, with our DFT code for the permittivities", "known_error": "In 34 cases in oxides and halides, of which only three were free holes, it agreed with measurement on whether a carrier traps itself."}, "notes": ["A starting distortion around a single atom was calculated for As and Ga."], "values": {"trapping_energy_eV": 0.0}, "structure": {"cell": {"a": 5.666}, "sites": [["Ga", "4a", 0, 0, 0], ["As", "4c", 0.25, 0.25, 0.25]], "relaxed_in": "r²SCAN", "starting_structure": "a measured one from the Crystallography Open Database"}, "ground_state": {"method": "r²SCAN", "program": "our DFT code", "energy_above_hull_meV_per_atom": 0, "magnetic_order": "none"}, "notes_on_the_results": {"notes": ["The supercell has 54 atoms, and its images lie 12.0 Å apart. In that cell, at one mean-value k-point, away from Γ, VASP relaxed two starting distortions with PBEsol, in which none bound the hole, and then the likeliest of them with r²SCAN. In r²SCAN, at that k-point, the undistorted cell's highest filled orbital is 73% on As and 27% on Ga, counting only what lies within spheres about the atoms.", "No self-trapped hole was found. From the likeliest starting structure it spread too far to count as localised in both functionals, even when the forces that it exerts on the atoms were artificially increased. So the trapping energy is given as 0. A large polaron, wider than the cell, isn't ruled out.", "The remaining notes are on the crystal's structure and ground state.", "At its size, the gap in r²SCAN is typically 20 to 40% too narrow, by our tests, and can be under half the real one."]}, "run_times": {"this_property": ["Our DFT code, r²SCAN single point (2 atoms, 6×6×6 k-mesh): 3 s on 4 vCPUs (AMD EPYC).", "Our DFT code, r²SCAN DFPT Γ-point phonons, permittivity and Born charges with their ground state (2 atoms, 8×8×8 k-mesh, 8×8×8 k-mesh for the density and further k-points of its own for the field's response): 16 s on 4 vCPUs (Intel Xeon)."]}}